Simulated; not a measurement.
{"material": "amorphous SiO₂/largely crystalline HfO₂ with an oxide layer of 75% Li and 25% Ba", "family": "dipole layers between amorphous silica and largely crystalline hafnia", "design": {"dopant": "Li", "codopant": "Ba", "share": 25}, "added_cations_1e14_per_cm2": {"Ba": 1.81, "Li": 5.44}, "method": "Learned potentials made this structure. NEP89 quenched the two films, and PET-MAD relaxed them, and then, with every mass set to 25 u, melted the middle of the stack at 5000 K, held it at 3200 K for 4.5 ps, cooled it to 1400 K in 9 ps and then to 100 K, and relaxed it. r²SCAN at 500 eV (PAW, Γ point, dipole correction) then relaxed it for up to 12 steps, towards 0.12 eV/Å. Atoms tagged 0 stayed where the potentials put them, and those tagged 2 moved as one body. The undoped stacks' and crystalline oxides' values were calculated beforehand in the DFT code, with the same PAW files. A threshold shift is the vacuum step of a blank, which is the same stack with a layer of HfO₂, less this stack's.", "check_against_measurements": "This method missed its check: for six elements, differences between mean shifts were 0.32 V off, where 0.25 was allowed and predicting no change gives 0.44. That supports a large change's direction, and not its size. The other quantities are unchecked. No measured shift was compared for Ba. No measured shift was compared for Li.", "limits": "There is no silicon channel, gate metal or fixed charge, and the layer was put at the interface by hand. The potentials have no explicit long-range electrostatics. PET-MAD's energies favour large dipoles more than r²SCAN's do, so it probably exaggerates differences between layers. The slab's free faces can set its gap. The melt's height is fixed by an assumed volume for each oxide, which the added thickness mostly repeats.", "note": "This is one small glass. Its step scatters from glass to glass by 0.6 to 1.2 V, depending on the layer, so only the mean of many is a prediction. A state's shares are as the DFT code divides it among the atoms, and another division would give other shares.", "zero_of_the_shifts": "The blank only adds HfO₂ to HfO₂, which should shift nothing, yet its vacuum step lies 0.26 ± 0.05 V from that of the stack with no layer, for an unknown cause. So the zero of these shifts is unsure by about that much, and those from the blank were mostly more negative than the measured ones.", "threshold_shift_of_all_cells_V": {"mean": -1.077, "standard_error": 0.077, "cells": 126, "mean_from_the_stack_with_no_layer": -0.805}, "r2SCAN": {"vacuum_step_hafnia_less_silica_eV": -0.677, "slab_gap_eV": 4.601, "highest_filled_state_shares": {"Si": 0.0, "O": 0.95, "Hf": 0.05, "Li": 0.0, "Ba": 0.0}, "lowest_empty_state_shares": {"Si": 0.0, "O": 0.4, "Hf": 0.6, "Li": 0.0, "Ba": 0.0}, "threshold_shift_V": -1.155, "largest_force_left_eV_per_angstrom": 0.115, "dopants": {"Ba": {"effective_coordination_number": 5.63, "oxygen_bond_angstrom": 2.667, "share_of_its_oxygens_on_Si": 0.91, "share_of_its_oxygens_on_Hf": 0.27}, "Li": {"effective_coordination_number": 3.05, "oxygen_bond_angstrom": 1.932, "share_of_its_oxygens_on_Si": 0.69, "share_of_its_oxygens_on_Hf": 0.5}}, "Si_O_Si_bridges": 42, "oxygens_on_one_Si": 12, "O_O_bonds": 0}, "structure_from_the_learned_potentials": {"cell_angstrom": [10.5, 10.5, 28.0], "elements": "Si O O O O Si O Si O O O O O O O O Si O O O O Si Si O Si Si Si Si O O O O O O O O O Si O O O Si Si O O O Si O Si Si Si Si O O Si O O O O O O O Si Si O O Si Si O Si O O Hf O O O Hf O O Hf O Hf Hf Hf O O O Hf Hf Hf O O O O O O O O O O O Hf O Hf Hf O O O Hf Hf O Hf O Hf O O O O O Hf Hf O O O O O Hf O O O O Hf Hf O Hf O O O O O O O Hf Hf Li O O O Ba Li Li O Li Ba O Li Li", "tags": "1111100110011010000000000111011101111111110010011001101101101011000000012121111111212112121212121221222211211111112122222122211122122111222212221111111111111", "positions_angstrom": [[1.55, 9.649, 11.533], [5.753, 4.125, 11.455], [7.455, 9.338, 15.32], [3.777, 4.279, 13.511], [4.139, 0.242, 10.336], [8.188, 0.898, 6.846], [1.486, 5.811, 5.198], [4.248, 0.398, 11.964], [2.723, 6.219, 12.302], [5.612, 6.841, 7.194], [10.018, 4.666, 8.457], [7.94, 3.224, 9.842], [9.953, 3.734, 13.622], [2.063, 1.444, 7.818], [8.81, 8.945, 10.398], [3.98, 1.221, 5.869], [5.26, 0.381, 6.44], [0.76, 6.857, 7.513], [5.217, 0.581, 8.04], [10.128, 4.132, 5.95], [8.543, 2.496, 7.173], [6.962, 6.324, 7.993], [1.515, 7.2, 6.107], [6.756, 0.891, 6.034], [4.861, 9.972, 9.148], [3.306, 5.855, 13.835], [9.268, 2.322, 10.386], [8.256, 8.079, 14.634], [9.312, 0.175, 5.872], [4.458, 1.978, 12.364], [8.214, 4.953, 11.788], [2.232, 6.095, 15.028], [3.102, 7.544, 6.32], [1.449, 8.075, 11.132], [5.389, 10.019, 12.61], [0.347, 9.823, 12.632], [6.254, 9.345, 9.747], [0.212, 10.009, 14.302], [1.405, 10.462, 10.142], [10.229, 1.641, 9.222], [6.701, 5.57, 9.492], [5.031, 3.458, 12.824], [1.259, 4.335, 5.911], [4.125, 8.691, 8.455], [1.542, 5.778, 9.827], [7.865, 5.227, 7.127], [2.407, 1.551, 6.187], [0.098, 5.921, 12.054], [9.773, 4.48, 12.182], [0.943, 5.465, 8.334], [9.067, 4.085, 7.206], [7.814, 9.149, 9.192], [6.114, 3.383, 13.997], [0.387, 9.993, 7.737], [1.482, 6.459, 11.307], [9.894, 0.934, 14.307], [1.448, 0.438, 5.491], [8.676, 1.366, 11.496], [8.494, 2.792, 15.432], [7.754, 7.709, 8.426], [10.27, 3.462, 11.046], [8.077, 10.421, 8.192], [7.144, 4.415, 10.612], [9.987, 2.533, 14.833], [0.643, 8.482, 5.554], [5.111, 9.277, 6.115], [0.287, 9.986, 6.114], [4.492, 8.036, 6.998], [2.027, 2.975, 5.454], [0.948, 0.635, 8.738], [1.867, 4.512, 7.414], [0.851, 2.512, 15.681], [8.443, 9.723, 21.264], [8.784, 4.549, 17.299], [4.562, 9.716, 22.75], [5.953, 9.76, 18.838], [9.969, 0.948, 18.742], [7.983, 6.595, 15.293], [6.216, 1.018, 16.986], [2.268, 6.195, 17.342], [1.058, 7.82, 17.017], [4.882, 7.96, 18.664], [0.609, 0.961, 22.361], [2.289, 9.575, 17.139], [7.328, 0.974, 20.981], [8.759, 8.024, 17.311], [8.773, 6.262, 19.144], [5.86, 0.969, 22.374], [7.554, 6.256, 17.407], [3.2, 6.207, 21.27], [3.436, 9.656, 19.028], [1.754, 9.709, 22.788], [6.029, 6.152, 18.856], [4.563, 6.21, 22.752], [3.491, 6.202, 19.017], [1.755, 6.206, 22.789], [1.506, 9.954, 15.248], [7.008, 6.222, 22.802], [1.758, 2.708, 22.788], [0.732, 2.552, 18.605], [4.613, 4.466, 20.786], [0.611, 7.959, 22.365], [4.609, 0.964, 20.789], [0.61, 4.459, 22.364], [2.176, 2.849, 17.227], [8.747, 0.883, 17.203], [4.566, 2.718, 22.743], [3.451, 2.749, 19.057], [7.553, 2.72, 17.372], [10.177, 7.981, 18.665], [0.741, 9.9, 18.407], [4.783, 0.995, 18.567], [3.208, 0.981, 17.109], [10.177, 4.533, 18.69], [9.856, 0.973, 20.777], [6.22, 7.917, 17.116], [9.86, 7.968, 20.781], [4.613, 7.958, 20.792], [9.813, 9.722, 22.735], [5.859, 4.469, 22.376], [8.446, 6.222, 21.27], [5.996, 2.714, 18.822], [7.331, 7.97, 20.984], [7.009, 2.72, 22.796], [7.005, 9.72, 22.794], [8.73, 9.723, 19.178], [4.92, 4.431, 18.61], [6.324, 4.443, 16.901], [2.082, 0.959, 20.973], [9.814, 6.217, 22.743], [8.706, 2.707, 19.116], [8.444, 2.723, 21.266], [3.199, 9.71, 21.271], [3.61, 7.985, 16.994], [7.419, 9.717, 17.383], [1.082, 4.6, 17.197], [9.857, 4.471, 20.78], [2.086, 7.958, 20.98], [7.33, 4.476, 20.986], [2.082, 4.458, 20.975], [0.805, 6.275, 18.942], [9.816, 2.719, 22.737], [5.862, 7.966, 22.379], [3.198, 2.71, 21.266], [7.644, 4.474, 14.749], [9.872, 8.634, 14.694], [2.803, 10.229, 12.366], [7.961, 8.039, 13.053], [5.775, 7.585, 11.966], [5.025, 7.713, 15.615], [9.178, 7.663, 11.712], [3.623, 4.374, 16.978], [5.048, 4.201, 15.488], [7.17, 0.954, 13.774], [4.652, 6.683, 14.109], [9.275, 10.213, 11.546], [0.704, 7.308, 15.2]]}, "structure_after_r2SCAN": {"cell_angstrom": [10.5, 10.5, 28.0], "elements": "Si O O O O Si O Si O O O O O O O O Si O O O O Si Si O Si Si Si Si O O O O O O O O O Si O O O Si Si O O O Si O Si Si Si Si O O Si O O O O O O O Si Si O O Si Si O Si O O Hf O O O Hf O O Hf O Hf Hf Hf O O O Hf Hf Hf O O O O O O O O O O O Hf O Hf Hf O O O Hf Hf O Hf O Hf O O O O O Hf Hf O O O O O Hf O O O O Hf Hf O Hf O O O O O O O Hf Hf Li O O O Ba Li Li O Li Ba O Li Li", "tags": "1111100110011010000000000111011101111111110010011001101101101011000000012121111111212112121212121221222211211111112122222122211122122111222212221111111111111", "positions_angstrom": [[1.531, 9.66, 11.45], [5.725, 4.026, 11.311], [7.488, 9.402, 15.044], [3.633, 4.241, 13.218], [4.161, 0.229, 10.344], [8.188, 0.898, 6.846], [1.486, 5.811, 5.198], [4.242, 0.311, 11.973], [2.812, 6.356, 12.139], [5.612, 6.841, 7.194], [10.018, 4.666, 8.457], [7.932, 3.203, 9.746], [10.05, 3.799, 13.471], [2.063, 1.444, 7.818], [8.903, 8.987, 10.299], [3.98, 1.221, 5.869], [5.26, 0.381, 6.44], [0.76, 6.857, 7.513], [5.217, 0.581, 8.04], [10.128, 4.132, 5.95], [8.543, 2.496, 7.173], [6.962, 6.324, 7.993], [1.515, 7.2, 6.107], [6.756, 0.891, 6.034], [4.861, 9.972, 9.148], [3.317, 5.824, 13.641], [9.241, 2.296, 10.328], [8.318, 8.159, 14.384], [9.312, 0.175, 5.872], [4.474, 1.892, 12.375], [8.206, 4.933, 11.694], [2.222, 6.165, 14.77], [3.102, 7.544, 6.32], [1.359, 8.098, 11.021], [5.356, 9.903, 12.625], [0.302, 9.915, 12.468], [6.267, 9.343, 9.737], [0.206, 10.104, 14.122], [1.509, 10.496, 10.086], [10.21, 1.607, 9.189], [6.686, 5.567, 9.466], [4.969, 3.436, 12.696], [1.259, 4.335, 5.911], [4.125, 8.691, 8.455], [1.614, 5.768, 9.777], [7.865, 5.227, 7.127], [2.407, 1.551, 6.187], [0.121, 5.936, 11.924], [9.788, 4.5, 12.043], [0.943, 5.465, 8.334], [9.067, 4.085, 7.206], [7.828, 9.154, 9.173], [6.041, 3.514, 13.869], [0.387, 9.993, 7.737], [1.506, 6.501, 11.214], [9.843, 0.992, 14.123], [1.448, 0.438, 5.491], [8.613, 1.371, 11.439], [8.474, 2.887, 15.144], [7.754, 7.709, 8.426], [10.256, 3.451, 10.93], [8.077, 10.421, 8.192], [7.128, 4.37, 10.533], [9.991, 2.584, 14.631], [0.643, 8.482, 5.554], [5.111, 9.277, 6.115], [0.287, 9.986, 6.114], [4.492, 8.036, 6.998], [2.027, 2.975, 5.454], [0.948, 0.635, 8.738], [1.867, 4.512, 7.414], [0.847, 2.534, 15.48], [8.533, 9.83, 20.919], [8.877, 4.645, 16.961], [4.652, 9.823, 22.405], [6.028, 9.866, 18.521], [10.063, 1.062, 18.405], [8.002, 6.664, 14.986], [6.288, 1.106, 16.653], [2.33, 6.294, 17.039], [1.139, 7.933, 16.705], [4.953, 8.059, 18.337], [0.698, 1.069, 22.016], [2.374, 9.68, 16.838], [7.418, 1.081, 20.636], [8.84, 8.117, 16.976], [8.864, 6.364, 18.809], [5.95, 1.076, 22.03], [7.626, 6.35, 17.12], [3.29, 6.314, 20.925], [3.514, 9.763, 18.694], [1.843, 9.816, 22.444], [6.111, 6.26, 18.569], [4.652, 6.318, 22.407], [3.576, 6.314, 18.692], [1.844, 6.314, 22.444], [1.54, 10.092, 14.995], [7.097, 6.33, 22.458], [1.847, 2.815, 22.443], [0.828, 2.652, 18.306], [4.702, 4.574, 20.442], [0.7, 8.067, 22.02], [4.698, 1.071, 20.444], [0.699, 4.566, 22.019], [2.269, 2.95, 16.926], [8.818, 0.988, 16.88], [4.655, 2.826, 22.399], [3.53, 2.863, 18.713], [7.612, 2.823, 17.076], [10.258, 8.089, 18.327], [0.822, 10.008, 18.09], [4.861, 1.095, 18.226], [3.298, 1.081, 16.774], [10.26, 4.624, 18.353], [9.945, 1.081, 20.432], [6.301, 8.005, 16.822], [9.95, 8.075, 20.437], [4.702, 8.066, 20.447], [9.902, 9.83, 22.39], [5.949, 4.576, 22.032], [8.535, 6.33, 20.925], [6.064, 2.813, 18.494], [7.42, 8.078, 20.639], [7.098, 2.827, 22.452], [7.095, 9.827, 22.449], [8.815, 9.826, 18.834], [4.999, 4.548, 18.284], [6.412, 4.581, 16.617], [2.171, 1.066, 20.628], [9.904, 6.324, 22.398], [8.793, 2.813, 18.78], [8.533, 2.83, 20.921], [3.288, 9.817, 20.926], [3.69, 8.091, 16.655], [7.501, 9.813, 17.097], [1.174, 4.683, 16.884], [9.947, 4.578, 20.436], [2.176, 8.065, 20.635], [7.42, 4.583, 20.641], [2.172, 4.566, 20.63], [0.884, 6.375, 18.608], [9.906, 2.826, 22.392], [5.951, 8.073, 22.034], [3.288, 2.818, 20.921], [7.635, 4.605, 14.539], [9.92, 8.702, 14.509], [2.79, 10.142, 12.328], [8.076, 8.155, 12.793], [5.865, 7.511, 11.872], [5.11, 7.793, 15.338], [9.328, 7.686, 11.523], [3.706, 4.507, 16.65], [5.135, 4.613, 15.219], [7.069, 1.054, 13.695], [4.746, 6.47, 14.018], [9.062, 10.152, 11.638], [0.756, 7.396, 14.932]]}, "run_times": ["melt and quench of 2 cells with the learned potential PET-MAD, 64 runs (157 atoms): 1,957 to 4,808 s each on 4 vCPUs (AMD EPYC, Intel Xeon).", "r²SCAN relaxation, 126 runs (157 atoms): 85 to 944 s each on 16 vCPUs (AMD EPYC, Intel Xeon).", "HSE06 single point, 4 runs (157 atoms): 383 to 562 s each on 16 vCPUs (AMD EPYC)."]}